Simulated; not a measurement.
{"formula": "K2CrU2Se6", "space_group": "C2/m", "property": "electric field gradients and quadrupole couplings", "method": {"name": "r²SCAN+rVV10", "program": "dft", "known_error": "In our tests on 74 crystals, none a known magnet or with a U, 83 quadrupole couplings lay typically 10% from the measured ones, but small ones can be far off, and in four salts with nearly degenerate d orbitals Fe's Mössbauer splittings were mostly 1.6 to 3 times too large."}, "notes": ["The gradients are for atoms at rest. Vzz is the tensor's principal value of largest size. A coupling is the size of eQVzz/h, for the isotope's tabulated quadrupole moment Q (Stone, IAEA, INDC(NDS)-0833, 2021). A site's number counts its element's sites in the structure's order.", "Spin–orbit coupling is left out, which can move the gradients at and beside U. In our tests it moved some heavy elements' by next to nothing, and Bi's in Bi₂Se₃ by over half.", "The gradients are those of the magnetic state, whose order, uneven filling of the orbitals or slight distortion can give a site a gradient or an asymmetry that the structure's symmetry forbids. Where it makes a site's atoms differ, the largest is given. An NQR line leaves out the hyperfine field of that order, which would split it.", "The remaining notes are on the crystal's structure and ground state.", "A partly filled 5f shell has several states in r²SCAN, and a calculation can end in one that is up to 0.1 eV per atom above the lowest, with another gap and another ranking of the magnetic orders.", "The ground state's moments on uranium are the spins alone, without the orbital moments that spin–orbit coupling brings. The real moments on uranium, and their order, may be quite different, or they may vanish.", "r²SCAN puts the filled 5f levels of uranium too high and the empty ones too low, so the real gap may be much wider than r²SCAN's.", "The ground state's two gaps alone don't show whether spin–orbit coupling has inverted the bands.", "r²SCAN+rVV10 can choose the wrong magnetic order, or give one to a crystal that really has none."], "caution": "The crystal's structure or ground state is in some doubt; see the notes after the results.", "values": {"sites": {"K": {"Vzz_1e21_V_per_m2": -1.67, "asymmetry": 0.19, "Vzz_axis": "at 48° to its shortest bond (to Se)", "isotope": "39K", "quadrupole_coupling_size_MHz": 2.43, "highest_NQR_line_MHz": 1.22}, "Cr": {"Vzz_1e21_V_per_m2": -0.95, "asymmetry": 0.34, "isotope": "53Cr", "quadrupole_coupling_size_MHz": 3.46, "highest_NQR_line_MHz": 1.76}, "U": {"Vzz_1e21_V_per_m2": null}, "Se1": {"Vzz_1e21_V_per_m2": 11.2, "asymmetry": 0.02}, "Se2": {"Vzz_1e21_V_per_m2": 12.5, "asymmetry": 0.25}}}, "structure": {"cell": {"a": 7.112, "b": 12.001, "c": 8.052, "beta": 107.58}, "sites": [["K", "4g", 0, 0.1726, 0], ["Cr", "2c", 0, 0, 0.5], ["U", "4h", 0, 0.3328, 0.5], ["Se", "4i", 0.2383, 0, 0.3039], ["Se", "8j", 0.2237, 0.1541, 0.7]], "relaxed_in": "r²SCAN+rVV10", "starting_structure": "a calculated one from the Alexandria database"}, "ground_state": {"method": "r²SCAN+rVV10", "program": "dft", "energy_above_hull_meV_per_atom": 59, "magnetic_order": "ferromagnetic", "kind_of_order_is_decided_in_this_method": false}, "notes_on_the_results": {"notes": ["In 10²¹ V/m², Vzz comes out as +11.4 (asymmetry 0.09) at U. That isn't given as a value, since the f shell may be partly filled, and this calculation can't be relied on for which of its orbitals are filled.", "The remaining notes are on the crystal's structure and ground state.", "The magnetic order is undecided, since the lowest states are too close to rank with confidence."]}, "run_times": {"this_property": ["r²SCAN+rVV10 single point with electric field gradients, 2 runs (11 atoms, spin-polarised): 3.8 min (294 k-points) and 18 min (567 k-points) on 16 vCPUs (Intel Xeon)."]}}